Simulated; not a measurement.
{"subject": "Diffusion of one Ru adatom at a B step (with a triangular microfacet) of Ir(111)", "series": ["Adatoms at a B step (with a triangular microfacet) of Ir(111), in which the adatom changes", "Ru adatoms at a B step (with a triangular microfacet) of metals' close-packed faces, in which the substrate's metal changes"], "substrate": "The cell has Ir₉₆ and one adatom, in 10.84 × 12.72 Å at 90°, and is 24.9 Å high. It was cut from the fcc crystal (a = 3.834 Å in r²SCAN+rVV10), with close-packed rows along x, and its lowest 48 atoms are held. The slab is the vicinal (3 3 2) face, whose straight steps have no kinks and lie only five or six rows apart. The clean slab was relaxed in each semilocal method, also from one random shake, which found nothing lower by over 0.02 eV. No other reconstruction was tried, whatever the real face does.", "method": {"r²SCAN+rVV10": "Plane-wave PAW in the DFT code, with a cutoff of 570 eV (the middle of a smooth one), 3 × 3 k-points centred on Γ, Gaussian smearing of 0.15 eV extrapolated to zero, and a dipole correction. Spin is collinear, with a free moment. Each site and saddle is converged to 0.03 eV/Å on DFT's own forces, and each saddle's DFT curvature along its path is negative or nearly zero, unless a doubt says otherwise. Forces had an SCF tolerance of 1e-6 eV an atom, which is looser than the default. Each energy had the default, and the program's search for lower electronic states.", "PBEsol": "Converged in the same way at its own lattice constant (-0.1%), with a cutoff of 420 eV. Its points began at r²SCAN+rVV10's, and it had no search of its own for other sites or paths.", "RPBE": "Converged in the same way at its own lattice constant (+1.4%), with a cutoff of 420 eV. Its points began at r²SCAN+rVV10's, and it had no search of its own for other sites or paths.", "search": "The learned potential PET-MAD-S v1.6.0 and then PET-OMat-S v1.0.0, corrected to this case's 48 r²SCAN+rVV10 points, proposed the structures. From 19 unlike places it found 8 sites and traced 5 paths between sites, and 3 exchanges with one surface atom, of which DFT followed the lowest if it came within about 0.6 eV of the hops. Every energy here is DFT's, but which sites a saddle joins, and the stability of each point in other directions, rest on that corrected potential.", "left_out": "The energies have no zero-point or thermal part, and no spin–orbit coupling. The cell is neutral, and the surface has no defects but those named."}, "known_errors": ["Against 5 measured barriers along steps, r²SCAN+rVV10's median error is 35% (0.27 eV), and against 10 measured Ehrlich–Schwoebel barriers it is 0.15 eV (120% of their mean size), with 0.68 eV the worst. PBEsol's are 39% and 136%, and RPBE's 30% and 98%. Always guessing the median measured value would err by 18% and 0.05 eV (44%), so both miss our marks. It was noticed afterwards that one measured descent probably counts from a trap at the step's brink. Counted so, r²SCAN+rVV10's median error falls to 0.10 eV (85%), which still misses. Real steps have kinks, at which descent can be easier. On flat faces, mostly of metals, r²SCAN+rVV10's barriers have a median error of 26% against 87 measurements, which misses our mark of 20%.", "Against 26 measured adsorption energies of metal atoms, nearly all on metals, r²SCAN+rVV10's median error is 26% (0.53 eV; always guessing the measured median gives 15%), and it binds too strongly in 21. That misses our mark of 10%.", "A harder search from other starts, begun on another potential, was made for 7 random cases of this sort (1 slower one had not ended, and may do worse). It changed none of 27 barriers by over 0.03 eV, and 1 more had a value in only one of the searches. Rearranged structures are only met by chance, and it met one over 0.1 eV below the usual search's lowest in none of those cases.", "In 4 random cases at steps, one more layer with a finer k-mesh and more vacuum changed barriers by a mean of 0.02 eV (4% of their mean size) and at most 0.05 eV, and adsorption energies by a mean of 0.01 eV (1% or less of their mean size) and at most 0.01 eV. It changed one case's Ehrlich–Schwoebel barriers by more, from +0.09 to -0.06 eV by a hop, and from -0.07 to -0.16 by exchange. Wider terraces weren't tried. "], "meanings": "An adsorption energy is from the clean slab and the free atom, and is negative where the atom binds. The terrace's hop runs along the step, between the first and second rows behind the edge's own. A barrier for descending counts from the lowest site at the brink, or from the terrace's if the brink has none. An Ehrlich–Schwoebel barrier is the descent's saddle less that of the terrace's hop. In an exchange the adatom takes the place of an atom of the edge, and pushes it out to the step's foot. Exchange on the terrace and along the foot isn't covered, though on some (100) faces it is the terrace's easier move.", "doubts": ["Some of these results are doubtful; see the notes after them."], "energies_eV": {"barrier for hopping on the terrace": {"r²SCAN+rVV10": 0.253, "PBEsol": 0.37, "RPBE": 0.278}, "barrier for hopping along the step's foot": {"r²SCAN+rVV10": 0.835, "PBEsol": 0.767, "RPBE": 0.673}, "barrier for descending by a hop": {"r²SCAN+rVV10": 0.407, "PBEsol": 0.342, "RPBE": 0.272}, "Ehrlich–Schwoebel barrier, by a hop": {"r²SCAN+rVV10": 0.186, "PBEsol": 0.043, "RPBE": 0.018}, "barrier for descending by exchange": {"r²SCAN+rVV10": 0.518, "PBEsol": 0.401, "RPBE": 0.468}, "Ehrlich–Schwoebel barrier, by exchange": {"r²SCAN+rVV10": 0.297, "PBEsol": 0.102, "RPBE": 0.214}, "energy at the step's foot, from the terrace": {"r²SCAN+rVV10": -1.041, "PBEsol": -1.08, "RPBE": -0.82}, "adsorption energy at the step's foot": {"r²SCAN+rVV10": -6.04, "PBEsol": -6.813, "RPBE": -5.176}}, "agreement_between_methods": ["The barrier for hopping along the step's foot spans 0.162 eV among these 3 methods, or 21% of their mean size.", "The adsorption energy at the step's foot spans 1.637 eV among these 3 methods, or 27% of their mean size.", "Of descent by a hop and descent by exchange, descent by a hop is lower in r²SCAN+rVV10, PBEsol and RPBE.", "They agree on the sign of each energy that more than one of them gives."], "rates_per_second": {"about": "At 25, 100, 250 and 400 °C, for crossing one copy of that saddle from the site that its barrier counts from, by transition-state theory with no tunnelling or recrossing. Every method takes r²SCAN+rVV10's prefactors, which treat the adatom alone, on a held slab, as a quantum harmonic oscillator. The prefactors haven't been checked against measurements, and an error of 0.1 eV in a barrier changes a rate 49-fold at 25 °C and 5.6-fold at 400 °C.", "hopping on the terrace": {"prefactor": "2.2e12, 2.2e12, 2.2e12, 2.2e12 (from vibrations of 2.8, 3.0 and 5.9 THz at the site, and 3.8 and 6.0 THz across the saddle)", "r²SCAN+rVV10": "1.2e8, 8.6e8, 8.2e9, 2.9e10", "PBEsol": "1.2e6, 2.3e7, 6.1e8, 3.8e9", "RPBE": "4.5e7, 3.9e8, 4.7e9, 1.9e10", "fastest_over_slowest": "95, 38, 13, 7.5"}, "hopping along the step's foot": {"prefactor": "2.1e12, 2.1e12, 2.1e12, 2.1e12 (from vibrations of 2.3, 3.7 and 5.8 THz at the site, and 4.4 and 5.3 THz across the saddle)", "r²SCAN+rVV10": "1.6e-2, 1.1e1, 1.9e4, 1.2e6", "PBEsol": "2.3e-1, 9.1e1, 8.5e4, 3.7e6", "RPBE": "8.7e0, 1.7e3, 6.8e5, 1.9e7", "fastest_over_slowest": "5.5e2, 1.5e2, 36, 16"}, "descending by a hop": {"prefactor": "1.7e12, 1.7e12, 1.7e12, 1.7e12 (from vibrations of 2.5, 3.0 and 6.0 THz at the site, and 4.4 and 5.9 THz across the saddle)", "r²SCAN+rVV10": "2.3e5, 5.5e6, 2.1e8, 1.5e9", "PBEsol": "2.8e6, 4.1e7, 8.7e8, 4.7e9", "RPBE": "4.3e7, 3.6e8, 4.1e9, 1.6e10", "fastest_over_slowest": "1.9e2, 67, 20, 10"}, "descending by exchange": {"prefactor": "2.2e12, 2.2e12, 2.2e12, 2.2e12 (assumed to be that for hopping on the terrace, so these rates may be tenfold off or more)", "r²SCAN+rVV10": "3.9e3, 2.3e5, 2.3e7, 3.0e8", "PBEsol": "3.7e5, 8.6e6, 3.1e8, 2.2e9", "RPBE": "2.8e4, 1.1e6, 6.9e7, 7.0e8", "fastest_over_slowest": "95, 38, 13, 7.5"}}, "sites_and_saddles_in_r²SCAN+rVV10": {"terrace site": {"nearest_neighbours_A": "2 Ir at 2.47, 1 Ir at 2.48", "distance_beyond_the_edge's_row_A": -3.81, "height_over_the_edge's_row_A": 1.96, "most_displaced_atom_of_the_slab": "Ir, by 0.09 Å", "adatom's_Bader_charge_e": 0.35, "adatom's_Hirshfeld_moment_muB": 2.31, "cell's_moment_muB": 3.1, "change_in_the_work_function_eV": -0.55, "atoms_around_the_adatom_A": "Ru 0.00 0.00 0.00; Ir -1.42 -0.45 -1.97; Ir 1.42 -0.45 -1.97; Ir 0.00 1.93 -1.55; Ir 0.00 -2.74 -2.41; Ir -2.73 1.88 -1.61; Ir 2.73 1.88 -1.61; Ir 0.00 0.73 -4.03"}, "saddle on the terrace": {"energy_over_the_terrace_site_eV": 0.253, "nearest_neighbours_A": "2 Ir at 2.41", "distance_beyond_the_edge's_row_A": -3.37, "height_over_the_edge's_row_A": 2.0, "most_displaced_atom_of_the_slab": "Ir, by 0.11 Å", "adatom's_Bader_charge_e": 0.36, "adatom's_Hirshfeld_moment_muB": 2.44, "cell's_moment_muB": 3.1, "change_in_the_work_function_eV": -0.57, "adatom's_rough_share_of_the_motion_along_the_path": 0.96, "atoms_around_the_adatom_A": "Ru 0.00 0.00 0.00; Ir 0.75 1.53 -1.70; Ir -0.71 -0.91 -2.12; Ir -1.99 1.42 -1.68; Ir 2.05 -0.83 -2.08; Ir -0.66 3.70 -1.37; Ir -3.39 -0.84 -2.13; Ir 3.44 1.45 -1.74; Ir 0.71 -3.17 -2.54"}, "site at the brink": {"energy_over_the_terrace_site_eV": 0.032, "nearest_neighbours_A": "2 Ir at 2.46, 1 Ir at 2.50", "distance_beyond_the_edge's_row_A": -1.52, "height_over_the_edge's_row_A": 1.95, "most_displaced_atom_of_the_slab": "Ir, by 0.09 Å", "adatom's_Bader_charge_e": 0.33, "adatom's_Hirshfeld_moment_muB": 2.31, "cell's_moment_muB": 3.02, "change_in_the_work_function_eV": -0.56, "atoms_around_the_adatom_A": "Ru 0.00 0.00 0.00; Ir 1.42 -0.42 -1.97; Ir -1.42 -0.42 -1.97; Ir 0.00 1.89 -1.64; Ir 0.00 -2.68 -2.40; Ir 2.73 1.85 -1.64; Ir -2.73 1.85 -1.64; Ir 0.00 0.80 -4.03"}, "saddle of the descent by a hop": {"energy_over_the_terrace_site_eV": 0.439, "nearest_neighbours_A": "2 Ir at 2.36", "distance_beyond_the_edge's_row_A": 1.0, "height_over_the_edge's_row_A": 1.61, "most_displaced_atom_of_the_slab": "Ir, by 0.14 Å", "adatom's_Bader_charge_e": 0.28, "adatom's_Hirshfeld_moment_muB": 2.3, "cell's_moment_muB": 2.83, "change_in_the_work_function_eV": -0.52, "adatom's_rough_share_of_the_motion_along_the_path": 0.99, "atoms_around_the_adatom_A": "Ru 0.00 0.00 0.00; Ir 1.48 -0.67 -1.70; Ir -1.48 -0.67 -1.70; Ir 0.00 -2.91 -2.10; Ir 0.00 0.61 -3.60; Ir 4.08 -0.70 -1.77; Ir -4.08 -0.70 -1.77; Ir 2.73 -2.94 -2.11; Ir -2.73 -2.94 -2.11"}, "saddle of the descent by exchange": {"energy_over_the_terrace_site_eV": 0.55, "nearest_neighbours_A": "1 Ir at 2.35, 1 Ir at 2.46, 1 Ir at 2.47", "distance_beyond_the_edge's_row_A": -0.82, "height_over_the_edge's_row_A": 1.43, "most_displaced_atom_of_the_slab": "Ir, by 1.01 Å, with its neighbours 1 Ru at 2.35, 2 Ir at 2.52 Å", "adatom's_Bader_charge_e": 0.3, "adatom's_Hirshfeld_moment_muB": 1.75, "cell's_moment_muB": 2.39, "change_in_the_work_function_eV": -0.26, "adatom's_rough_share_of_the_motion_along_the_path": 0.35, "atoms_around_the_adatom_A": "Ru 0.00 0.00 0.00; Ir 0.00 2.06 -1.12; Ir 1.43 -1.21 -1.61; Ir -1.43 -1.21 -1.61; Ir 2.60 1.10 -1.23; Ir -2.61 1.10 -1.23; Ir 0.00 0.01 -3.60; Ir 0.00 -3.45 -2.01"}, "site at the step's foot": {"energy_over_the_terrace_site_eV": -1.041, "nearest_neighbours_A": "1 Ir at 2.53, 2 Ir at 2.65, 2 Ir at 2.66", "distance_beyond_the_edge's_row_A": 2.34, "height_over_the_edge's_row_A": -0.02, "most_displaced_atom_of_the_slab": "Ir, by 0.09 Å", "adatom's_Bader_charge_e": 0.37, "adatom's_Hirshfeld_moment_muB": 2.18, "cell's_moment_muB": 2.81, "change_in_the_work_function_eV": -0.17, "atoms_around_the_adatom_A": "Ru 0.00 0.00 0.00; Ir 0.00 -1.03 -2.32; Ir -1.36 -2.24 -0.38; Ir 1.36 -2.24 -0.38; Ir -1.36 1.30 -1.88; Ir 1.36 1.30 -1.88; Ir -2.73 -0.99 -2.26; Ir 2.73 -0.99 -2.26; Ir 0.00 3.60 -1.52"}, "saddle along the step's foot": {"energy_over_the_terrace_site_eV": -0.206, "nearest_neighbours_A": "1 Ir at 2.41, 1 Ir at 2.43, 2 Ir at 2.84", "distance_beyond_the_edge's_row_A": 2.35, "height_over_the_edge's_row_A": 0.05, "most_displaced_atom_of_the_slab": "Ir, by 0.07 Å", "adatom's_Bader_charge_e": 0.38, "adatom's_Hirshfeld_moment_muB": 2.13, "cell's_moment_muB": 2.35, "change_in_the_work_function_eV": -0.23, "adatom's_rough_share_of_the_motion_along_the_path": 0.97, "atoms_around_the_adatom_A": "Ru 0.00 0.00 0.00; Ir 0.00 -2.37 -0.42; Ir 0.00 1.36 -2.01; Ir -1.37 -0.99 -2.29; Ir 1.37 -0.99 -2.29; Ir 2.72 -2.31 -0.42; Ir -2.72 -2.31 -0.42; Ir 2.72 1.33 -2.00; Ir -2.72 1.33 -2.00; Ir 1.36 3.61 -1.60; Ir -1.36 3.61 -1.60"}}, "clean_surface": {"work_function_eV": {"r²SCAN+rVV10": 5.41, "PBEsol": 5.41, "RPBE": 5.15}}, "free_atom": {"moment_muB": {"r²SCAN+rVV10": 4.0, "PBEsol": 4.0, "RPBE": 4.0}}, "notes_on_the_results": {"doubts": ["For the clean slab, the program warned in r²SCAN+rVV10 that it couldn't rule out a lower magnetic state.", "The methods give the adatom unlike spins at its lowest site, with 2.2 μB in r²SCAN+rVV10, 0.8 μB in PBEsol and 1.5 μB in RPBE."]}, "run_times": ["r²SCAN+rVV10 relaxation of a bulk metal in the DFT code (1 atoms): 12 s on 8 vCPUs (AMD EPYC).", "r²SCAN+rVV10 relaxation of a clean slab (96 atoms): 2,454 s on 16 vCPUs (AMD EPYC).", "search for sites and paths on the learned potential PET-MAD-S v1.6.0 (97 atoms): 328 s on 8 vCPUs (Intel Xeon).", "single points that steer the search, in the DFT code, with no result as it ran out of memory, 8 runs: 464 to 2,192 s each on 16 vCPUs (AMD EPYC, Intel Xeon).", "r²SCAN+rVV10 single points that steer the search in the DFT code, 8 runs (97 atoms): 485 to 2,381 s each on 32 vCPUs (AMD EPYC, AMD EPYC 9755, Intel Xeon).", "r²SCAN+rVV10 single points that steer the search in the DFT code (97 atoms): 502 s on 16 vCPUs (Intel Xeon).", "search for sites and paths on the learned potential PET-OMat-S v1.0.0, corrected to the DFT points so far, 5 runs (97 atoms): 198 to 373 s each on 8 vCPUs (AMD EPYC).", "convergence of a site or saddle in the DFT code, with no result as it ran out of memory, 12 runs: 432 to 2,613 s each on 16 vCPUs (AMD EPYC, AMD EPYC 9755, Intel Xeon, Intel Xeon 6975P-C).", "r²SCAN+rVV10 points that settle a minimum, and its search for lower states, in the DFT code, 5 runs (97 atoms): 1,731 to 2,315 s each on 32 vCPUs (AMD EPYC 9755).", "r²SCAN+rVV10 points that settle a saddle, and its search for lower states, in the DFT code, 5 runs (97 atoms): 1,866 to 4,009 s each on 32 vCPUs (AMD EPYC 9755, Intel Xeon).", "r²SCAN+rVV10 single point of a clean slab, with the search for lower states, in the DFT code (96 atoms): 2,422 s on 16 vCPUs (AMD EPYC).", "r²SCAN+rVV10 states of a free atom in the DFT code (1 atoms): 60 s on 8 vCPUs (AMD EPYC).", "vibrations of the adatom in the DFT code, with no result as it ran out of memory, 6 runs: 523 to 1,511 s each on 16 vCPUs (AMD EPYC, Intel Xeon, Intel Xeon 6975P-C, Intel Xeon Platinum 8375C, Intel Xeon Platinum 8488C).", "r²SCAN+rVV10 single points for the adatom's vibrations in the DFT code, 6 runs (97 atoms): 1,835 to 2,335 s each on 32 vCPUs (AMD EPYC 9755, Intel Xeon).", "PBEsol relaxation of a bulk metal in the DFT code (1 atoms): 8 s on 8 vCPUs (AMD EPYC).", "PBEsol relaxation of a clean slab, 2 runs (96 atoms): 67 to 348 s each on 16 vCPUs (AMD EPYC).", "PBEsol single point of a clean slab, with the search for lower states, in the DFT code (96 atoms): 370 s on 16 vCPUs (AMD EPYC).", "PBEsol states of a free atom in the DFT code (1 atoms): 14 s on 8 vCPUs (AMD EPYC).", "PBEsol points that settle a minimum, and its search for lower states, in the DFT code, 3 runs (97 atoms): 1,030 to 2,850 s each on 16 vCPUs (AMD EPYC 9755, Intel Xeon 6975P-C).", "PBEsol points that settle a saddle, and its search for lower states, in the DFT code, 4 runs (97 atoms): 648 to 2,564 s each on 16 vCPUs (AMD EPYC, Intel Xeon, Intel Xeon 6975P-C).", "PBEsol points that settle a saddle, and its search for lower states, in the DFT code (97 atoms): 4,261 s on 32 vCPUs (AMD EPYC 9755).", "RPBE relaxation of a bulk metal in the DFT code (1 atoms): 9 s on 8 vCPUs (AMD EPYC).", "RPBE relaxation of a clean slab, 2 runs (96 atoms): 52 to 372 s each on 16 vCPUs (AMD EPYC).", "RPBE single point of a clean slab, with the search for lower states, in the DFT code (96 atoms): 360 s on 16 vCPUs (AMD EPYC).", "RPBE states of a free atom in the DFT code (1 atoms): 16 s on 8 vCPUs (AMD EPYC).", "RPBE points that settle a minimum, and its search for lower states, in the DFT code, 3 runs (97 atoms): 397 to 1,360 s each on 16 vCPUs (AMD EPYC, AMD EPYC 9755).", "RPBE points that settle a saddle, and its search for lower states, in the DFT code, 4 runs (97 atoms): 741 to 2,197 s each on 16 vCPUs (AMD EPYC, Intel Xeon).", "RPBE points that settle a saddle, and its search for lower states, in the DFT code (97 atoms): 1,759 s on 32 vCPUs (Intel Xeon)."]}